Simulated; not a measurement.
{"formula": "ZnSO4·7H2O", "space_group": "P2_12_12_1", "property": "the elastic constants, and the bulk, shear and Young's moduli", "method": {"name": "small strains, starting from the crystal as relaxed in AM05", "program": "VASP 6.6.1", "run_in": "AM05", "as_run": ["VASP strained the relaxed crystal, in AM05."], "in_general": "The cell is strained slightly along each independent direction, its atoms are relaxed, and the elastic constants are read from the stresses, in the ground state's own method and magnetic order. The moduli are Hill's means for a dense polycrystal at 0 K. They say how a perfect crystal gives at first, and nothing of when it yields or breaks. Our DFT code, VASP or ABINIT gives the forces and stresses, and our own scripts fit the constants to them. Outside our DFT code they also relax the atoms, and they correct VASP's stress for its cutoff.", "caveats": ["The moduli of chains, molecules or separate atoms can depend strongly on how dispersion forces are treated. In our tests on seven such crystals, rVV10 multiplied r²SCAN's bulk modulus by 1.0 to 2.1, most in a noble gas and least in those with hydrogen bonds."]}, "notes": ["VASP strained the relaxed crystal, in AM05.", "The moduli of chains, molecules or separate atoms can depend strongly on how dispersion forces are treated. In our tests on seven such crystals, rVV10 multiplied r²SCAN's bulk modulus by 1.0 to 2.1, most in a noble gas and least in those with hydrogen bonds."], "structure": {"cell": {"a": 6.717, "b": 11.914, "c": 12.139}, "sites": [["Zn", "4a", 0.0346, 0.0835, 0.3937], ["H", "4a", -0.0261, 0.5112, 0.3703], ["H", "4a", 0.0252, 0.8977, 0.5269], ["H", "4a", 0.0359, 0.6371, 0.8913], ["H", "4a", 0.0384, 0.5594, 0.4873], ["H", "4a", 0.0986, 0.2675, 0.2744], ["H", "4a", 0.1384, 0.7661, 0.2008], ["H", "4a", 0.1045, 0.9029, -0.0048], ["H", "4a", 0.2401, 0.5851, 0.9431], ["H", "4a", 0.1778, 0.7761, 0.9628], ["H", "4a", 0.2047, 0.8839, 0.4428], ["H", "4a", 0.1896, 0.4201, 0.726], ["H", "4a", 0.2008, 0.9182, 0.7215], ["H", "4a", 0.2438, 0.5453, 0.6844], ["H", "4a", 0.2576, 0.9534, 0.2436], ["S", "4a", -0.0011, 0.2174, 0.8209], ["O", "4a", -0.0062, 0.2411, 0.3263], ["O", "4a", 0.0101, 0.3426, 0.8243], ["O", "4a", 0.0491, 0.4925, 0.439], ["O", "4a", 0.0679, 0.1691, 0.9266], ["O", "4a", 0.0737, 0.9221, 0.4541], ["O", "4a", 0.1199, 0.6332, 0.9583], ["O", "4a", 0.1293, 0.175, 0.7286], ["O", "4a", 0.209, 0.6815, 0.7011], ["O", "4a", 0.1898, 0.0282, 0.24], ["O", "4a", 0.2025, 0.8576, 0.9516], ["O", "4a", 0.2371, 0.5367, 0.1699]], "relaxed_in": "AM05", "starting_structure": "a measured one from the Crystallography Open Database"}, "values": {"bulk_modulus_in_GPa": 25, "shear_modulus_in_GPa": 13, "Young's_modulus_in_GPa": 32}, "notes_on_the_results": {"notes": ["Elastic constants in GPa (atoms relaxed under strains of about 1%, x along a and y in the plane of a and b): C₁₁ = 41.4, C₁₂ = 19.2, C₁₃ = 17.1, C₂₂ = 44.7, C₂₃ = 16.8, C₃₃ = 34.8, C₄₄ = 11.8, C₅₅ = 11.5, C₆₆ = 18.3.", "A polycrystal, by Hill's mean: bulk modulus 25.0 GPa, shear modulus 12.6 GPa, Young's modulus 32.3 GPa, Poisson's ratio 0.28."]}, "run_times": {"this_calculation": ["The learned potential PET-OMat, finite-difference Hessian to precondition DFT's relaxation, 7 runs (108 atoms): 40 s to 2.3 min each on 4 vCPUs, summing to 14 min.", "VASP, AM05 relaxation in a fixed cell for the elastic constants, 7 runs (108 atoms, 24 k-points): from 18 min (2 steps) to 2.7 h (6 steps) on 32 vCPUs, summing to 11 h.", "Together these used 344 vCPU-hours."]}}